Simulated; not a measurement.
{"formula": "C12H9Br2O4P", "space_group": "Pc", "property": "band gap", "method": {"name": "HSE06, without phonons or spin–orbit coupling, but for the values that name the coupling", "program": "dft", "known_error": "In our tests on crystals other than halides to which it gave 4 to 6 eV, HSE06 missed 14 measured band gaps by 0.4 eV on average, nearly always too narrow, and 28 edges of absorption by as much, either way."}, "notes": ["Coordinates of k are in the reciprocal axes of the conventional cell."], "structure": {"cell": {"a": 11.548, "b": 4.662, "c": 12.778, "beta": 109.63}, "sites": [["C", "2a", 0, 0.0091, 0], ["C", "2a", 0.0387, 0.1637, 0.0988], ["C", "2a", 0.2897, 0.1006, 0.3839], ["C", "2a", 0.3309, 0.0347, 0.8062], ["C", "2a", 0.3611, 0.3131, 0.4512], ["C", "2a", 0.4419, 0.0447, 0.2945], ["C", "2a", 0.473, 0.3905, 0.4407], ["C", "2a", 0.5133, 0.2578, 0.3619], ["C", "2a", 0.8019, 0.2374, 0.9485], ["C", "2a", 0.8403, 0.3899, 0.0474], ["C", "2a", 0.8818, 0.0449, 0.9251], ["C", "2a", 0.9583, 0.3523, 0.1229], ["H", "2a", 0.0621, 0.1438, 0.4829], ["H", "2a", 0.1302, 0.135, 0.1581], ["H", "2a", 0.2029, 0.0408, 0.3926], ["H", "2a", 0.2759, 0.2042, 0.7551], ["H", "2a", 0.4732, 0.0607, 0.7335], ["H", "2a", 0.6001, 0.321, 0.3536], ["H", "2a", 0.6537, 0.0621, 0.6709], ["H", "2a", 0.7095, 0.2677, 0.8908], ["H", "2a", 0.8512, 0.0766, 0.3484], ["P", "2a", 0.6561, 0.4711, 0.1145], ["O", "2a", 0.5425, 0.3919, 0.0072], ["O", "2a", 0.6201, 0.2756, 0.6716], ["O", "2a", 0.6939, 0.2093, 0.1831], ["O", "2a", 0.7617, 0.4144, 0.5715], ["Br", "2a", 0.006, 0.4508, 0.7604], ["Br", "2a", 0.3055, 0.4989, 0.5571]], "relaxed_in": "r²SCAN+rVV10", "starting_structure": "a measured one from the Crystallography Open Database"}, "values": {"band_gap_eV": 4.99, "gap_type": "indirect", "valence_top_at": "zone-boundary point k = (0, 0.5, 0)", "conduction_bottom_at": "Γ", "least_direct_gap_eV": 5.04, "least_direct_gap_at": "zone-boundary point k = (0, 0.5, 0)", "band_gap_with_spin_orbit_eV": 4.98}, "ground_state": {"method": "r²SCAN+rVV10", "program": "dft", "energy_above_hull_meV_per_atom": 205, "band_gap_eV": 4.22, "magnetic_order": "none"}, "notes_on_the_results": {"notes": ["The gap with spin–orbit coupling is HSE06's, less the 0.01 eV that the coupling takes from the gap in r²SCAN on this structure.", "The remaining notes are on the crystal's structure and ground state.", "Its volume ends 5% smaller than in the measured structure from which it began. The calculation leaves out thermal and zero-point expansion."]}, "run_times": {"this_property": ["HSE06 single point with band energies (56 atoms, 12 k-points, bands at 6 k-points): 28 s on 32 vCPUs (Intel Xeon).", "r²SCAN single point, 2 runs (56 atoms): 11 s (16 k-points) and 21 s (60 k-points) on 16 vCPUs (Intel Xeon).", "r²SCAN single point with band energies, 3 runs (56 atoms, 16 k-points): from 14 s (bands at 19 k-points) to 43 s (bands at 30 k-points) on 16 vCPUs, summing to 87 s.", "r²SCAN+SOC single point with band energies (56 atoms, 16 k-points, with a search for the band edges over many further k-points): 3.7 min on 16 vCPUs (Intel Xeon).", "Together these used 1.8 vCPU-hours.", "Of these, the runs added for a study of the band edges with spin–orbit coupling (methods run: r²SCAN, r²SCAN+SOC) used 91 vCPU-minutes.", "A calculation may also rest on runs that weren't added for it."]}}